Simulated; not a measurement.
{"formula": "Sr2Pd12P7", "space_group": "P-3", "property": "core-level binding energy in X-ray photoemission", "of": {"line": "Sr 3d5/2"}, "method": {"name": "HSE06 without the valence electrons' spin–orbit coupling, with a core electron lifted to the Fermi level on one atom in a supercell of 42 atoms, and the valence electrons relaxed (ΔSCF)", "program": "dft", "known_error": "In our tests without moments, this calculation in HSE06 put 15 measured lines of elements past Ti too low by 0.4 to 2.8 eV, so only differences between one element's crystals should be set against measurements."}, "notes": ["The energies are the calculation's own, with no measured line to set their scale. In the supercell, the DFT code's search for a lower state of the electrons was off. Satellites, vibrations and surfaces are left out."], "values": {"binding_energy_from_the_fermi_level_eV": 131.37, "counted_from": "the Fermi level"}, "structure": {"cell": {"a": 9.765, "c": 4.082}, "sites": [["Sr", "2d", "1/3", "2/3", 0.2491], ["Pd", "6g", 0.0576, 0.4352, 0.7487], ["Pd", "6g", 0.1021, 0.2462, 0.2629], ["P", "1a", 0, 0, 0], ["P", "6g", 0.1119, 0.7036, 0.7473]], "relaxed_in": "r²SCAN", "starting_structure": "a calculated one from the Alexandria database"}, "ground_state": {"method": "r²SCAN", "program": "dft", "energy_above_hull_meV_per_atom": 24, "magnetic_order": "none"}, "notes_on_the_results": {"notes": ["The same calculation in plain r²SCAN gives 132.92 eV. Part of that difference is the core's own, and alike in all of the element's crystals."]}, "run_times": {"this_property": ["HSE06 single point (21 atoms, 128 k-points): 2.5 min on 16 vCPUs (Intel Xeon).", "HSE06 ΔSCF core-level binding energy from a ground state and a spin-polarised core-hole run (42 atoms, 4×4×4 k-mesh): 29 min on 32 vCPUs (Intel Xeon).", "r²SCAN single point (21 atoms, 128 k-points): 12 s on 16 vCPUs (Intel Xeon).", "r²SCAN ΔSCF core-level binding energy from a ground state and a spin-polarised core-hole run (42 atoms, 4×4×4 k-mesh): 1.9 min on 16 vCPUs (AMD EPYC).", "Together these used 17 vCPU-hours."]}}